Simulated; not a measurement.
{"formula": "Cs4Ag3F10", "space_group": "I4/mmm", "property": "magnetic ordering temperature, exchange couplings and magnons", "method": {"name": "r²SCAN linear response, with a classical Monte Carlo", "program": "The DFT code and UppASD 6.0.2"}, "notes": ["These values belong to the calculated collinear order, which may well not be the real one, and another order would have others.", "The spins are turned slightly, with all the electrons free to relax, and the energy is mapped on E = −Σ J e·e over pairs of unit vectors, so a positive J favours parallel spins.", "The model leaves out anisotropy, which can hold a collinear order against a small gain.", "The Curie–Weiss temperature is much rougher than an ordering temperature, and can have the wrong sign where couplings compete.", "A coupling's neighbours are the number of such pairs that an atom of its first site has, on average.", "An element's sites are numbered as they come in the structure.", "The remaining notes are on the crystal's structure and ground state.", "Without a U, r²SCAN can turn an insulating oxide or halide with moments into a metal.", "r²SCAN can give a metal moments that are too large, or that the real one lacks, and can choose the wrong order."], "caution": "Some of these results are doubtful; see the notes after them.", "structure": {"cell": {"a": 4.452, "c": 32.085}, "sites": [["Cs", "4e", 0, 0, 0.298], ["Cs", "4e", 0, 0, 0.4322], ["Ag", "2a", 0, 0, 0], ["Ag", "4e", 0, 0, 0.1366], ["F", "4c", 0, 0.5, 0], ["F", "4e", 0, 0, 0.0694], ["F", "4e", 0, 0, 0.2041], ["F", "8g", 0, 0.5, 0.1367]], "relaxed_in": "r²SCAN", "starting_structure": "a calculated one from the Alexandria database"}, "values": {"curie_temperature_K": null, "mean_field_temperature_K": null, "curie_weiss_temperature_K": 59, "model_keeps_the_order": false, "magnon_bandwidth_meV": null, "mean_spins_with_what_they_induce_μB": {"Ag2": 0.56}, "chief_couplings": [{"pair": "Ag2–Ag2", "distance_Å": 4.45, "neighbours": 4, "J_meV": 4.91}, {"pair": "Ag2–Ag2", "distance_Å": 6.3, "neighbours": 4, "J_meV": -0.36}, {"pair": "Ag2–Ag2", "distance_Å": 8.77, "neighbours": 1, "J_meV": -4.61}, {"pair": "Ag2–Ag2", "distance_Å": 8.9, "neighbours": 4, "J_meV": -2.36}, {"pair": "Ag2–Ag2", "distance_Å": 9.83, "neighbours": 4, "J_meV": 3.55}, {"pair": "Ag2–Ag2", "distance_Å": 9.95, "neighbours": 8, "J_meV": -0.67}, {"pair": "Ag2–Ag2", "distance_Å": 19.85, "neighbours": 4, "J_meV": 1.07}]}, "ground_state": {"method": "r²SCAN", "program": "dft", "energy_above_hull_meV_per_atom": 12, "magnetic_order": "ferromagnetic", "kind_of_order_is_decided_in_this_method": false}, "notes_on_the_results": {"notes": ["An oxide or a halide without a gap is often a false metal, whose couplings can be far from the real crystal's.", "In this calculation it is a metal. The moment on Ag1 (0.15 μB) counts as induced, and not as a spin. Induced moments are by Hirshfeld's partitioning. Divalent silver is like divalent copper, for which KCuF₃ came out over four times too warm, and it has hardly been tested here.", "All of one atom's couplings add up to: Ag2 +15.3 meV. The model fades them out between 12 and 24 Å, and each sum is of the faded ones, though the chief couplings are given whole.", "Cooled in UppASD, the model ends in a spiral or canted state, 2.2 meV per spin below this order. That gain is 22.5% of the cooled state's energy. In that state the Ag2–Ag2 pairs at 4.45 Å that are parallel in this order have a mean cosine of +0.57, and the Ag2–Ag2 pairs at 8.90 Å that are parallel in this order have a mean cosine of −0.35.", "In a classical Monte Carlo (UppASD) the cooled state orders at 30 K, against 77 K in mean field. Since that state isn't the collinear order that was calculated, neither of its temperatures is given as a value. Couplings from small turns may not hold so far from the calculated order, so they suggest only that turning some spins would lower it. In one direction its order has next to no stiffness, since its layers or chains are hardly coupled or since couplings cancel, and a lone layer or chain of such spins never quite orders. So the Monte Carlo's figure is only an estimate: the temperature at which the order spreads across the finite sample that was simulated, or across one of its layers. Whether and where the real crystal orders would depend on its anisotropy and on quantum fluctuations, which are left out.", "The response is on a k-mesh of 288 points, with a smearing of 0.1 eV.", "A metal's distant couplings converge slowly. In our test on 142 metals of up to 16 atoms, by the force theorem, a k-mesh 1.5 times as fine, with the couplings faded out by 36 Å, changed the mean-field temperature by a median 1%. It changed those stiffnesses and magnon speeds that we would give as values by a median 3%, and one in ten by over 14%, and it reversed the order's stability against small turns in 9 of the metals.", "The remaining notes are on the crystal's structure and ground state.", "Learned potentials relaxed some other structures of this formula and put them higher, and DFT didn't calculate them, so one may still be lower.", "The magnetic order is undecided, since the lowest states are too close to rank with confidence."]}, "run_times": {"this_property": ["r²SCAN single point (17 atoms, 49 k-points, spin-polarised, light settings): 22 s on 4 vCPUs (Intel Xeon).", "r²SCAN single point with exchange couplings (17 atoms, 288 k-points, spin-polarised): 7.0 min on 8 vCPUs (Intel Xeon).", "UppASD, classical Heisenberg Monte Carlo temperature scan with the model's ground state (2 spins and 366 couplings per cell, supercells of some thousands of spins): 13 min on 2 vCPUs (Intel Xeon).", "Together these used 83 vCPU-minutes."]}}